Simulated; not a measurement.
{"formula": "ScTaO4", "space_group": "P2/c", "property": "barrier to an ion's migration", "of": {"ion": "Sc", "charge": 3, "mechanism": "vacancy", "path": "the easiest"}, "method": {"name": "r²SCAN in a supercell, on paths from nudged elastic bands in the learned potential PET-MAD", "program": "The DFT code, with UPET 0.3.1 and ASE 3.30 for the paths"}, "notes": ["The barrier is the least energy, above the lowest form of one isolated vacancy, at which the hops that were found join into an endless path. The energy to make the vacancy, its binding to other defects, and zero-point motion are left out.", "The supercell has 48 atoms and repeats every 9.0 Å, with the crystal's lattice held. The vacancy is made by removing Sc³⁺, against a uniform background charge, so no polaron goes with it. A real vacancy may take a lower charge than that.", "The potential's own values come from structures that the learned potential PET-MAD relaxed and DFT didn't. The potential was trained on r²SCAN, and has no notion of charge.", "Within one search, any second potential only recalculates the energies, with no atom moved, and its figures aren't given here.", "Fixed settings of the search for hops, unless a run says otherwise: BFGS relaxes the defect's forms to 0.015 eV/Å or for 150 steps, whichever comes first. A band starts with 5 to 9 images between its ends, and has springs of 1 eV/Å² and the improved tangent. FIRE moves it to 0.3 eV/Å or for 25 steps, and then, with its top image climbing and looser limits for the others, to 0.04 eV/Å or for 80 steps. A band that passes a resting place is split there. A top image that hasn't settled is then moved on its own, by BFGS. A hop is given up if its ends relax to other places, if over 0.12 eV/Å is left on its top image, or if an atom jumps over 2.2 Å between images. In a larger cell BFGS relaxes each form and saddle to 0.01 eV/Å or for 110 steps, with a saddle kept from moving along its band. Any band still running 120 minutes into the search is stopped, and so is any relaxation at 180 minutes.", "Fixed settings of DFT's correction of a hop: it takes up to 10 quasi-Newton steps, which start from the potential's force constants and move no atom over 0.2 Å. They end once the next is predicted to change the energy by under 0.02 eV, or 0.06 after the last that is allowed, and that change is added. A saddle whose first forces reach 0.15 eV/Å (rms) is also tested by a step off it, if any step is left.", "The values leave out spin–orbit coupling.", "The remaining notes are on the crystal's structure and ground state.", "In a wide-gap oxide of Ti, V, Nb, Ta, Mo or W, the gap in r²SCAN is typically 0 to 15% below the measured edge of absorption, by our tests."], "caution": "Some of these results are doubtful; see the notes after them.", "structure": {"cell": {"a": 4.807, "b": 5.69, "c": 5.11, "beta": 91.42}, "sites": [["Sc", "2e", 0, 0.1771, 0.25], ["Ta", "2f", 0.5, 0.6778, 0.25], ["O", "4g", 0.2358, 0.1159, 0.5944], ["O", "4g", 0.2824, 0.3932, 0.0646]], "relaxed_in": "r²SCAN", "starting_structure": "a calculated one from the Materials Project"}, "values": {"barrier_eV": 2.42, "path_crosses_the_crystal": "along c", "hops_calculated_in_DFT": [{"between": "two Sc sites", "length_Å": 3.25, "direction": "in the bc plane", "saddle_above_the_lowest_form_eV": 2.42}], "neighbours_of_the_moving_ion": {"at_the_limiting_saddle": "4 O at 1.87 to 2.13 Å", "nearest_other_atom_there": "Ta at 2.97 Å", "nearest_O_there_had_they_not_moved": "1.48 to 2.39 Å", "nearest_O_when_it_is_on_its_lattice_site": "6 at 2.08 to 2.18 Å"}, "by_the_learned_potential_alone": {"barrier_without_size_correction_eV": null, "energies_along_the_limiting_hop_without_size_correction_eV": [1.01, 1.16, 0.92, 0.04, 0.0, 0.4, 1.14, 1.55, 0.5, 0.01, 0.09, 1.02, 1.16, 1.01], "limiting_hop_bows_by_Å": 0.6}}, "ground_state": {"method": "r²SCAN", "program": "dft", "energy_above_hull_meV_per_atom": 0, "magnetic_order": "none"}, "notes_on_the_results": {"notes": ["The barrier isn't corrected for the strain between the defect and its periodic copies, which is often worth 0.1 eV. The potential's correction, from a cell of 288 atoms (15.3 Å), wasn't applied, since the potential is too far from r²SCAN here. By a sum over point charges, the charge's interaction with its copies makes the barrier too high by about 2.3 eV divided by the static permittivity, which wasn't calculated.", "In the potential, and before any correction for the cell's size, the limiting hop has a resting place on the way, 1.55 eV below the saddle.", "On the potential's vacancy and saddle, r²SCAN found forces of 1.53 eV/Å (rms). Relaxing them in r²SCAN moved atoms by up to 0.51 Å. That took 9 steps for the vacancy and 8 steps for the saddle.", "In the potential the limiting hop starts and ends above the vacancy's lowest form, with the atoms round it relaxed differently. DFT started the vacancy only from the potential's lowest form, which needn't be the lowest in DFT.", "No barrier is given for all three directions, since in the learned potential PET-MAD the defect relaxes in ways that differ by 1.01 eV on like sites.", "The potential's own barrier has no value, since the top of a hop that may decide the barrier changes from 1.55 to 0.00 eV between supercells of 48 and 288 atoms. Taken as they stand, its energies give 1.55 eV in this supercell.", "The search follows a limited number of forms and hops, and can miss a lower path. Of 7 candidate hops, 3 were followed to a saddle.", "The remaining notes are on the crystal's structure and ground state.", "Learned potentials relaxed some other structures of this formula and put them higher, and DFT didn't calculate them, so one may still be lower."]}, "run_times": {"this_property": ["The learned potential PET-MAD, relaxations and nudged elastic bands for a vacancy's hops (47 atoms, at least 3 paths, minima and saddles relaxed again with 287 atoms): 8.5 min on 16 vCPUs (AMD EPYC).", "The learned potential PET-MAD, finite-difference Hessian to precondition DFT's steps, 2 runs (47 atoms): 35 to 36 s each on 4 vCPUs (Intel Xeon).", "r²SCAN single point, 20 runs (47 atoms, 1 k-point, charged cell): 9 to 33 s each on 4 vCPUs (AMD EPYC), summing to 5.6 min.", "Together these used 2.7 vCPU-hours."]}}